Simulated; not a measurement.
{"formula": "Ba10Bi7Sb3O30", "space_group": "P-1", "property": "point defect", "of": {"defect": "Ba vacancy", "site": ["Ba", "2i", 0.2004, 0.6545, 0.945]}, "method": {"name": "r²SCAN supercell at one k-point, searched from several starting structures in PBEsol, corrected for its size, and set against HSE06's band edges", "program": "VASP 6.6.1, with our DFT code for the band edges and the permittivity, and pydefect 0.10.1 for the correction"}, "notes": ["The band edges are HSE06's, by our DFT code, 1.5 eV apart. Aligned by the mean electrostatic potential, HSE06's valence-band top lies 0.37 eV below r²SCAN's, and its conduction-band bottom 0.11 eV above r²SCAN's, whose gap is 0.97 eV with the supercell's settings. These values leave out spin–orbit coupling, which narrows the ground state's gap by 0.10 eV. Unless it is said below, a deep level stays put while those edges move, so its depth changes by that edge's shift."], "caution": "Some of these results are doubtful; see the notes after them.", "values": {"stable_charges": null, "transition_levels": null, "formation_energy_with_fermi_level_at_valence_band_top_eV": null, "formation_energy_with_fermi_level_in_mid_gap_eV": null}, "structure": {"cell": {"a": 6.1, "b": 10.535, "c": 13.719, "alpha": 74.85, "beta": 76.59, "gamma": 73.22}, "sites": [["Ba", "2i", 0.0001, 0.25, 0.7437], ["Ba", "2i", 0.204, 0.1497, 0.4513], ["Ba", "2i", 0.2004, 0.6545, 0.945], ["Ba", "2i", 0.3946, 0.0508, 0.1533], ["Ba", "2i", 0.4054, 0.553, 0.6477], ["Bi", "1a", 0, 0, 0], ["Bi", "2i", 0.1951, 0.3995, 0.2023], ["Bi", "2i", 0.3973, 0.8006, 0.4022], ["Bi", "2i", 0.399, 0.3007, 0.8996], ["Sb", "1g", 0, 0.5, 0.5], ["Sb", "2i", 0.1989, 0.9017, 0.6993], ["O", "2i", -0.0101, 0.7774, 0.7216], ["O", "2i", 0.0548, 0.9415, 0.352], ["O", "2i", 0.0799, 0.9306, 0.8433], ["O", "2i", 0.118, 0.4745, 0.3561], ["O", "2i", 0.1486, 0.4739, 0.8412], ["O", "2i", 0.1622, 0.1796, 0.9225], ["O", "2i", 0.1994, 0.6306, 0.4775], ["O", "2i", 0.2741, 0.3312, 0.0514], ["O", "2i", 0.2601, 0.3455, 0.548], ["O", "2i", 0.3183, 0.8732, 0.5558], ["O", "2i", 0.3493, 0.8711, 0.043], ["O", "2i", 0.3711, 0.5729, 0.1238], ["O", "2i", 0.4032, 0.03, 0.6754], ["O", "2i", 0.4523, 0.7458, 0.7496], ["O", "2i", 0.4759, 0.7319, 0.2515]], "relaxed_in": "r²SCAN", "starting_structure": "a guess, made by putting other elements into another crystal's structure, and relaxing or resizing it with learned potentials"}, "ground_state": {"method": "r²SCAN", "program": "our DFT code", "energy_above_hull_meV_per_atom": 2, "magnetic_order": "none"}, "notes_on_the_results": {"notes": ["Charges from +2 to −4 were calculated, in a supercell of 100 atoms whose images lie 10.5 Å apart. There, at one mean-value k-point, away from Γ, VASP relaxed 20 defect structures with PBEsol, and then, with r²SCAN, the best at each charge that the defect held. A relaxation stops, often at its first step in the second functional, once it is predicted to gain under 4 meV more in the first or 8 meV in the second, and that gain is counted. One that runs out of steps may have up to 50 meV left. The size correction (after Kumagai and Oba) uses a static permittivity of 29 to 35 by axis. Of three sites it is on the one that is lowest at a charge of 0, by 0.03 and 0.05 eV in PBEsol. Its other charges were started only there, and on another site its levels may differ. Of the five sites that Ba has, only three were calculated.", "The defect's levels aren't settled, since at a charge of −4 a run didn't finish or didn't settle.", "The study goes on without counting those runs of the defect, so none of the numbers below is settled. As the Fermi level rises through the gap, the defect's charge goes from 0 to −1, then −2, then −4. (0/−1) isn't settled: at a charge of 0, a further hole may well be held like the one before it, but this method can't show by how much. (−1/−2) isn't settled: at a charge of −1, its hole might trap itself in so polar a crystal, and no distortion that would trap it was calculated. (−2/−4) lies 1.30 eV above the valence-band top and 0.16 eV below the conduction-band bottom. It takes more than one electron at once, but there the charge −3 lies 0.08 eV higher, so near that a negative U isn't shown. It isn't known whether the defect can turn positive.", "At a charge of −2, its 9 nearest O (at first 2.72 to 3.28 Å away) move about 0.2 Å outwards. At a charge of −4, its 9 nearest O (at first 2.72 to 3.28 Å away) move by 0.1 to 0.5 Å outwards.", "Formation energy, not settled: 1.59 eV with the Fermi level in mid-gap (2.99 eV or less at the valence-band top and −0.17 eV at the conduction-band bottom), under the conditions of growth that favour the defect most, with a chemical potential, counted from the element at 0 K, of −4.93 eV for Ba, in equilibrium with O₂ gas at 1000 K and 1 bar, solid BaBiO₃ from the Materials Project and solid BaBi₂O₄ (structure by analogy). Under the conditions that favour it least, it costs 0.27 eV more. Where the energy is below zero, the defect would form until it had moved the Fermi level. These energies put the crystal 2 meV per atom above its competing phases of other formulas, which is within the functional's error, so it is taken as level with them, which narrows the chemical potentials' range or fixes them.", "At a charge of −4 the defect can capture a hole from the valence-band top, which frees 1.22 eV. Its luminescence isn't settled, since its levels aren't, so these numbers are only for information. The atoms then move, by 2.8 amu^½ Å in mass-weighted distance, and give 0.47 eV to phonons, so the emission peaks at 0.74 eV. Of that relaxation, 0.15 eV is the correction for the cell's size, mostly for the ions' polarisation beyond it. The motion and its forces are only those within the cell. By the forces that set off that motion, the phonons' mean energy is 55 meV, and so the Huang–Rhys factor is 8.6. That makes the band 0.38 eV wide at half its height in the cold, and 0.43 eV at 300 K. The two states' parabolas cross 0.29 eV up, which is the classical barrier to capture without light. Any error in HSE06's gap passes into these energies. This capture is at the level (−3/−4), 1.22 eV above the valence-band top and 0.24 eV below the conduction-band bottom. That isn't among the levels above, since the state at a charge of −3 misses being stable by 0.08 eV where it comes nearest. In that state, with one unpaired electron and 60% of the atoms' spin on one Bi and six O, its 9 nearest O (at first 2.72 to 3.28 Å away) move by 0.1 to 0.4 Å outwards.", "At a charge of −4 at least one starting structure didn't settle, or rearranged the whole cell, and is left out. That near the conduction-band bottom, and at so high a charge, (−2/−4) may not lie in the gap at all, given the error of the correction for the cell's size.", "These further numbers aren't settled. With a calculated band mass of 0.76 free-electron masses, a hydrogen-like model would bind the hole at a charge of −1 by roughly 0.041 eV.", "The remaining notes are on the crystal's structure and ground state.", "At its size, the gap in r²SCAN is typically 20 to 40% too narrow, by our tests, and can be under half the real one."], "on_the_method": {"known_error": "This sort of defect wasn't checked systematically, but donors' levels deeper than 0.1 eV were 0.4 eV from measured ones on average, and anion vacancies' 0.6 eV; formation energies were 0.5 eV off for Schottky and Frenkel pairs, nearly all in halides, and a like calculation of neutral oxygen vacancies was 0.8 eV off."}}, "run_times": {"this_property": ["Our DFT code, r²SCAN single point (50 atoms, 16 k-points): 26 s on 16 vCPUs (Intel Xeon).", "Our DFT code, HSE06 single point with band energies (50 atoms, 8 k-points, bands at 6 k-points): 12 min on 32 vCPUs (Intel Xeon).", "Our DFT code, r²SCAN single point with band energies (50 atoms, 30 k-points, bands at 4 k-points): 21 s on 16 vCPUs (AMD EPYC).", "Our DFT code, r²SCAN DFPT Γ-point phonons, permittivity and Born charges with their ground state (50 atoms, 30 k-points, further k-points of its own for the field's response): 12 min on 16 vCPUs (AMD EPYC).", "pydefect, finite-size charge corrections, 20 runs: 2 to 4 s each on 4 vCPUs, summing to 55 s.", "Its runs, timed or not, include those on the perfect crystal, and any on an element, but not those behind its hull of competing phases."]}}